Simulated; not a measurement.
{"material": "amorphous As₄₄S₂₉Se₂₇", "family": "infrared chalcogenide glasses", "design": {"base": "As", "second": "Se", "second_percent": 27, "third": "S", "third_percent": 29, "fourth": null, "fourth_percent": 0}, "nominal_atomic_percent": {"As": 44.0, "S": 29.0, "Se": 27.0}, "method": "One cell of this glass, which learned potentials quenched from the melt and DFT then relaxed. One cell's values scatter about the glass's. The melts were cooled under a load, which was chosen to bring six trial glasses near their measured densities. So fast a quench leaves more disorder than a real glass has, and the composition may really crystallise or unmix. VASP then calculated the cells in r²SCAN+rVV10 at one k-point, without spin. A cell counts as relaxed if no force is over 0.15 eV/Å. A learned potential proposes how the ions follow a strain or a field, and directions in which it slides are pinned. That can leave one cell's modulus a fifth too high. The moduli are Voigt's averages, an upper bound. Neighbours are counted within 0.4 Å of the sum of their covalent radii but not across four-membered rings, and their means are over the atoms. The mean bond length averages each kind of bond's median. The formation energy is from the elements' crystals and molecules, whose runs had their own cutoff and k-meshes, with no correction. The electrons' responses are plain r²SCAN's. The spectrum is of independent electrons on a finer mesh, with the empty bands raised by HSE06's shift. Tauc's line is fitted where α is 100,000 to 400,000 per cm. The index is at 1550 nm, from that spectrum alone. The index leaves out the defects' absorption, below the Tauc gap or under 0.25 eV in r²SCAN. A nearly gapless cell's index can be a fifth from the others'.", "check_against_measurements": {"summary": "Against measurements on chalcogenide films and glasses, this method's mean error, and its root-mean-square error in a change, were: density 3% low and 4% (32 cases, and 1 with no value); Young's modulus 14% low and 20% (32 cases); index 7% high and 11% (18 cases); dielectric constant κ 4% high and 24% (8 cases, and 2 with no value); Tauc gap 22% low and 29% (27 cases). Over amorphous materials of all sorts, they were 1% high and 2% for 50 bond lengths, and 1% high and 13% for 53 coordination numbers. Between like materials the Tauc gap did no better than predicting no change. There were too few cases to judge dielectric constant κ. No formation energy or thermal conductivity was compared.", "properties": {"density": {"bar": "met", "least_change_taken_as_resolved": "10%"}, "Young's modulus": {"bar": "missed, with an error in a change of 20%, against a bar of 13% and 44% for predicting no change", "least_change_taken_as_resolved": "22%"}, "refractive index": {"bar": "missed, with an error in a change of 11%, against a bar of 3.5% and 22% for predicting no change", "least_change_taken_as_resolved": "13%"}, "mean bond length": {"bar": "missed, with an error in a change of 2.7% among films, against a bar of 2% and 22% for predicting no change", "least_change_taken_as_resolved": "4%"}, "mean coordination number": {"bar": "missed, with an error in a change of 13% (15% among films), against a bar of 10% and 69% for predicting no change", "least_change_taken_as_resolved": "17%"}}, "failed": {"Tauc gap, between like materials": "an error in a change of 29%, against a bar of 9% and 24% for predicting no change"}}, "atoms_in_the_cell": {"As": 44, "S": 29, "Se": 27}, "density_g_per_cm3": 3.816, "youngs_modulus_gpa": 15.811, "mean_coordination": 2.46, "mean_bond_length_angstrom": 2.36, "formation_energy_ev_per_atom": -0.042, "bulk_modulus_gpa": 14.039, "shear_modulus_gpa": 6.024, "failures": [], "structure_from_the_learned_potential": {"cubic_cell_side_angstrom": 13.926, "positions_angstrom": {"As": [[4.345, 9.355, 13.003], [12.881, 0.017, 6.604], [4.786, 13.521, 2.357], [10.179, 4.491, 4.339], [12.288, 7.528, 9.831], [3.654, 3.562, 12.524], [7.461, 3.829, 8.255], [0.652, 12.465, 9.111], [2.68, 2.082, 3.313], [10.646, 7.277, 6.536], [5.561, 13.553, 10.592], [11.291, 0.964, 10.961], [12.513, 4.115, 11.354], [13.132, 10.556, 5.26], [4.719, 5.504, 9.744], [4.223, 4.203, 6.038], [9.602, 9.734, 9.659], [9.213, 0.772, 4.07], [5.964, 10.574, 1.624], [1.866, 13.848, 0.796], [0.003, 5.81, 1.47], [2.346, 6.632, 12.845], [8.849, 12.556, 11.611], [11.136, 10.987, 13.895], [8.693, 7.603, 2.501], [6.511, 1.805, 13.214], [10.177, 13.916, 0.37], [7.455, 2.378, 4.959], [3.416, 10.853, 6.987], [7.702, 4.238, 1.875], [10.146, 6.252, 9.74], [9.164, 11.359, 6.731], [5.473, 6.386, 6.105], [9.367, 10.676, 4.327], [3.284, 8.849, 9.906], [2.528, 1.459, 10.03], [13.485, 13.437, 13.814], [10.762, 5.262, 1.964], [0.831, 3.935, 5.151], [1.194, 8.689, 2.795], [8.373, 8.67, 0.232], [7.013, 0.066, 7.286], [11.222, 2.212, 4.301], [2.629, 7.783, 5.487]], "S": [[10.983, 11.792, 11.767], [6.066, 1.83, 10.97], [4.401, 10.577, 9.007], [1.206, 1.91, 1.61], [2.585, 4.749, 0.176], [12.432, 8.114, 7.642], [3.549, 7.8, 0.467], [11.745, 5.496, 5.624], [2.296, 4.363, 3.49], [6.962, 11.81, 6.763], [7.835, 10.854, 10.539], [5.974, 11.926, 3.445], [11.403, 2.876, 9.775], [3.109, 9.313, 3.859], [4.371, 1.963, 0.036], [1.722, 2.646, 11.773], [8.093, 10.833, 0.838], [12.441, 12.47, 8.277], [8.724, 9.33, 7.586], [5.058, 13.894, 8.412], [8.7, 7.819, 10.422], [1.426, 1.751, 5.191], [0.431, 0.755, 9.562], [12.1, 0.092, 1.582], [0.616, 7.321, 4.541], [5.892, 0.826, 5.447], [13.77, 10.512, 3.118], [4.846, 7.094, 8.133], [12.187, 6.948, 2.375]], "Se": [[5.009, 3.445, 8.177], [12.548, 3.846, 1.146], [7.616, 9.033, 4.125], [7.042, 4.17, 13.464], [5.015, 12.359, 0.258], [10.631, 5.475, 11.976], [13.53, 10.998, 13.71], [12.053, 12.64, 4.753], [1.688, 9.209, 7.208], [13.588, 5.502, 9.673], [0.026, 7.052, 13.313], [8.52, 1.024, 1.787], [10.145, 1.945, 12.886], [9.389, 0.048, 9.738], [11.126, 9.016, 4.672], [7.654, 5.532, 6.588], [6.042, 3.002, 3.105], [5.275, 8.08, 11.146], [2.502, 12.802, 2.907], [1.935, 12.779, 7.084], [3.231, 13.384, 11.172], [2.304, 9.939, 11.875], [11.022, 1.636, 6.657], [7.009, 5.016, 10.313], [10.687, 8.677, 13.472], [6.656, 6.37, 2.311], [2.147, 4.859, 7.027]]}}, "structure_relaxed_by_dft": {"cubic_cell_side_angstrom": 14.039, "positions_angstrom": {"As": [[4.504, 9.377, 13.142], [12.941, 0.189, 6.703], [4.928, 13.574, 2.328], [10.269, 4.451, 4.602], [12.068, 6.912, 10.198], [3.619, 3.649, 12.675], [7.379, 3.982, 8.388], [0.677, 12.644, 9.127], [2.73, 2.106, 3.258], [10.82, 7.059, 6.855], [5.71, 13.791, 10.702], [11.132, 0.816, 10.917], [12.434, 3.78, 11.454], [13.298, 10.846, 5.111], [4.672, 5.719, 9.8], [4.186, 4.279, 6.059], [9.714, 9.698, 9.428], [9.2, 0.676, 4.062], [6.169, 10.571, 1.651], [1.914, 13.949, 0.759], [0.004, 5.903, 1.604], [2.341, 6.737, 13.021], [8.852, 12.365, 11.668], [11.323, 10.975, 13.939], [8.988, 7.69, 2.636], [6.556, 1.926, 13.364], [10.183, 13.874, 0.395], [7.457, 2.338, 4.924], [3.392, 11.046, 7.092], [7.883, 4.275, 1.919], [10.085, 6.028, 9.042], [9.249, 11.568, 6.672], [5.424, 6.494, 6.116], [9.56, 11.066, 4.214], [3.357, 9.1, 9.988], [2.537, 1.488, 10.202], [13.607, 13.543, 13.838], [10.921, 5.3, 2.22], [0.849, 4.092, 4.982], [1.191, 8.832, 2.886], [8.607, 8.6, 0.283], [7.045, 0.226, 7.318], [11.176, 2.114, 4.424], [2.488, 7.999, 5.678]], "S": [[11.065, 11.823, 11.829], [6.119, 1.981, 11.121], [4.467, 10.831, 9.091], [1.306, 1.967, 1.474], [2.514, 4.827, 0.206], [12.571, 7.938, 7.861], [3.698, 7.837, 0.485], [11.831, 5.086, 6.057], [2.49, 4.443, 3.47], [7.05, 12.073, 6.943], [7.966, 10.589, 10.649], [6.148, 11.998, 3.419], [10.974, 2.79, 9.893], [3.037, 9.509, 4.057], [4.415, 2.106, 0.099], [1.723, 2.618, 11.988], [8.261, 10.8, 0.727], [12.612, 12.598, 8.247], [8.741, 9.498, 7.395], [5.145, 0.166, 8.556], [8.875, 7.672, 10.014], [1.345, 1.85, 5.033], [0.428, 0.762, 9.78], [12.211, 0.017, 1.487], [0.503, 7.553, 4.694], [5.8, 0.897, 5.497], [13.896, 10.638, 2.923], [4.865, 7.271, 8.13], [12.302, 7.056, 2.529]], "Se": [[4.909, 3.615, 8.28], [12.715, 3.875, 1.437], [7.861, 9.303, 4.042], [7.148, 4.285, 13.642], [5.063, 12.303, 0.275], [11.023, 5.485, 12.215], [13.713, 11.092, 13.645], [12.441, 13.041, 4.643], [1.599, 9.487, 7.444], [13.639, 5.129, 9.841], [0.074, 7.22, 13.578], [8.63, 1.081, 1.765], [10.044, 1.691, 12.923], [9.292, 13.768, 9.737], [11.271, 9.539, 4.94], [7.576, 5.578, 6.586], [6.146, 2.979, 3.006], [5.347, 8.164, 11.165], [2.568, 13.04, 2.946], [2.044, 13.062, 7.172], [3.377, 13.551, 11.31], [2.46, 10.045, 12.086], [10.85, 1.474, 6.741], [6.94, 5.202, 10.426], [10.855, 8.668, 13.445], [6.927, 6.451, 2.458], [2.068, 4.932, 6.968]]}}, "run_times": ["melt and quench on a learned NEP in LAMMPS, and an anneal on PET-MAD-S 1.6, 6 runs (100 atoms): 1,278 to 1,397 s each on 4 vCPUs (AMD EPYC).", "r²SCAN+rVV10 relaxation in VASP, 6 runs (100 atoms): 440 to 1,871 s each on 16 vCPUs (AMD EPYC).", "r²SCAN response to a field in VASP, 4 runs (100 atoms): 2,127 to 4,298 s each on 16 vCPUs (AMD EPYC).", "r²SCAN+rVV10 force constants in VASP, 4 runs (100 atoms): 480 to 1,242 s each on 16 vCPUs (AMD EPYC).", "r²SCAN+rVV10 elastic constants in VASP, 6 runs (100 atoms): 810 to 1,614 s each on 16 vCPUs (AMD EPYC, Intel Xeon).", "HSE06 levels in VASP, 4 runs (100 atoms): 193 to 227 s each on 16 vCPUs (AMD EPYC).", "r²SCAN optical spectrum in VASP, 4 runs (100 atoms): 575 to 827 s each on 16 vCPUs (AMD EPYC)."]}